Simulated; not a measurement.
{"formula": "YCuMgSe3", "space_group": "P2_1/m", "property": "relaxed structure and formation energy", "method": {"name": "r²SCAN", "program": "dft", "known_error": "On compounds other than oxides and halides in our tests, it missed measured formation enthalpies by 0.06 eV per atom and volumes by 1.6% on average. Its competing phases and elements may have used any of our builds. Put on one zero, their energies agreed within 0.13 meV per atom in nine of ten, but about one magnetic run in fifty ended in another state."}, "notes": ["A learned potential took the relaxation's first steps, and DFT finished it. No distortion of lower symmetry was looked for, except any that an order of spins or orbitals brings, so the crystal may be unstable against one.", "The hull is built from a list of measured and predicted phases of these elements, in the same method. Most of those were relaxed by a learned potential and then loosely by DFT, which in a few left the potential's cell as it was.", "In our tests the cohesive energies of 22 transition metals missed by 0.4 eV per atom on average, and a compound carries its elements' errors in proportion.", "A label such as Se1 counts that element's sites, in the structure's order.", "Our list of phases has no other structure of this formula, so none was compared.", "r²SCAN puts Cu's and Ag's filled d levels too high, so such a compound's gap is typically 0.6 to 1.1 eV too narrow, and can close."], "structure": {"cell": {"a": 7.86, "b": 3.864, "c": 8.672, "beta": 102.26}, "sites": [["Y", "2e", 0.185, 0.25, 0.2451], ["Cu", "2e", 0.0768, 0.25, 0.5764], ["Mg", "2e", 0.6618, 0.25, 0.1612], ["Se", "2e", 0.0919, 0.25, 0.8615], ["Se", "2e", 0.5824, 0.25, 0.8463], ["Se", "2e", 0.7506, 0.25, 0.4873]], "relaxed_in": "r²SCAN", "before_relaxation": {"source": "a calculated one from the Alexandria database", "space_group": "P2_1/m", "cell": {"a": 7.877, "b": 3.881, "c": 8.744, "beta": 101.98}, "sites": [["Y", "2e", 0.1841, 0.25, 0.2478], ["Cu", "2e", 0.0767, 0.25, 0.579], ["Mg", "2e", 0.6623, 0.25, 0.1611], ["Se", "2e", 0.0909, 0.25, 0.8631], ["Se", "2e", 0.5841, 0.25, 0.8472], ["Se", "2e", 0.7481, 0.25, 0.4869]]}}, "values": {"formation_energy_eV_per_atom": -1.422, "energy_above_hull_meV_per_atom": 24, "cohesive_energy_eV_per_atom": 4.31, "band_gap_eV": 0.98, "gap_is_direct": false, "least_direct_gap_eV": 1.0, "density_g_per_cm3": 5.34, "volume_Å3_per_atom": 21.45, "magnetic_order": "none", "dimensions_of_bonding": 3, "is_polar": false, "nearest_neighbours_Å": {"Cu–Se": 2.45, "Mg–Se": 2.67, "Y–Se": 2.88}, "neighbours": {"Y": "7 Se at 2.88 to 3.25 Å and 1 Cu at 3.16 Å", "Cu": "4 Se (1 at 2.45, 2 at 2.49 and 1 at 2.52 Å), 2 Cu at 2.50 Å and 1 Y at 3.16 Å [CuSe₄ tetrahedron, angles 98 to 120°]", "Mg": "6 Se (1 at 2.67, 2 at 2.71 and 3 at 2.77 Å) [MgSe₆ octahedron, angles 87 to 93°]", "Se1": "1 Cu at 2.45 Å, 2 Mg at 2.77 Å and 3 Y (2 at 2.91 and 1 at 3.25 Å)", "Se2": "3 Mg (1 at 2.67 and 2 at 2.71 Å) and 2 Y at 2.88 Å", "Se3": "3 Cu (2 at 2.49 and 1 at 2.52 Å), 1 Mg at 2.77 Å and 2 Y at 2.98 Å"}, "shortest_distances_of_other_pairs_Å": {"Cu–Mg": 3.34, "Y–Y": 3.86, "Mg–Mg": 3.86, "Y–Mg": 3.97}, "lowest_mixture_of_other_formulas": [{"formula": "Y2Se3", "space_group": "Fddd", "share_of_atoms": 0.417, "formation_energy_eV_per_atom": -2.198, "structure_is_from": "the Materials Project"}, {"formula": "MgSe", "space_group": "P6_3mc", "share_of_atoms": 0.333, "formation_energy_eV_per_atom": -1.473, "structure_is_from": "the Materials Project"}, {"formula": "Cu3Se2", "space_group": "P-42_1m", "share_of_atoms": 0.208, "formation_energy_eV_per_atom": -0.191, "structure_is_from": "the Materials Project"}, {"formula": "Cu", "share_of_atoms": 0.042}], "energy_above_that_mixture_meV_per_atom": 24}, "notes_on_the_results": {"notes": ["Through its 7 Se, Y shares faces with 2 Y, edges with 2 Y, 3 Cu and 4 Mg, and corners with 3 Cu and 6 Mg. Through its 4 Se, Cu shares edges with 3 Y, 2 Cu and 2 Mg, and corners with 3 Y, 2 Cu (Cu–Se–Cu 102°) and 1 Mg. Through its 6 Se, Mg shares edges with 4 Y, 2 Cu and 4 Mg, and corners with 6 Y and 1 Cu.", "The formation energy is relative to hcp Y (ferromagnetic in r²SCAN, unlike the real metal; the moments lower that metal by about 40 meV per Y atom), fcc Cu, hcp Mg and trigonal Se.", "The MgSe in the mixture lies 11 meV per atom below a measured form, which is in space group Fm-3m (COD 9008673).", "No moments survive from a start with parallel spins.", "The band gap is indirect, from Γ to the zone-boundary point k = (0, 0, 0.5). The least direct gap lies at the zone-boundary point k = (0, 0, 0.5). Here k is in the reciprocal axes of the conventional cell."]}, "run_times": {"relaxation_and_ground_state": ["The learned potential PET-MAD, first guess at the structure, which DFT may not use (12 atoms): 15 s on 4 vCPUs (AMD EPYC).", "r²SCAN single point, 2 runs (12 atoms): 19 s (36 k-points, spin-polarised) and 27 s (150 k-points) on 4 vCPUs (AMD EPYC).", "r²SCAN single point (12 atoms, 192 k-points): 9 s on 16 vCPUs (AMD EPYC).", "r²SCAN relaxation (12 atoms, 80 k-points, 7 steps): 15 s on 16 vCPUs (AMD EPYC).", "r²SCAN single point with band energies (12 atoms, 36 k-points, bands at 101 k-points): 8 s on 16 vCPUs (AMD EPYC).", "r²SCAN single point with band energies (12 atoms, 36 k-points, bands at 22 k-points): 16 s on 4 vCPUs (AMD EPYC).", "Together these used 14 vCPU-minutes."]}}